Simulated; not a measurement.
{"formula": "Mg6AuSn", "space_group": "P4/mmm", "property": "orbital make-up of the electronic states", "method": {"name": "r²SCAN, with Löwdin's projections of the states", "program": "our DFT code", "known_error": "In our tests on 61 crystals, our DFT code and VASP agreed within 0.05 eV on a centre and 1 point on a share nine times in ten, but another choice of orbitals often changes a share by 10 to 60% of itself, and typically moves a centre by 0.1 eV, or by 0.3 for an early metal's d and 0.7 for a metal's p."}, "notes": ["Our DFT code projects the states on free atoms' orbitals, made orthogonal by Löwdin's method, and our own script averages over energy, so counts and shares are approximate.", "A shell's centre is the mean energy of the middle 80% of its filled states, over all its element's atoms, and its marks are the means around their 10% and 90% points. Its count includes its share of the bonds, so a formally empty shell has one too.", "Energies are from the Fermi level, and states are counted down to −12 eV, or −17 for Sn 5s and Sn 5p. A shell may have gaps between its marks, so its centre is a mean and needn't be a level. Weight in a distant band can pull a mark far out, and the centre too.", "Densities of states are of both spins, and are converged to about 5%, except beside narrow peaks and in dips. Those at the Fermi level are averaged over about 0.1 eV, so beside a steep edge they take in its tail.", "These states are calculated without spin–orbit coupling, which would split Au 5d and Sn 5p."], "caution": "Some of these results are doubtful; see the notes after them.", "values": {"filled_shells": {"Au 5d": {"electrons_per_atom": 9.8, "centre_eV": -5.07, "lower_mark_eV": -5.5, "upper_mark_eV": -4.3}, "Sn 5s": {"electrons_per_atom": 1.8, "centre_eV": -7.55, "lower_mark_eV": -9.2, "upper_mark_eV": -3.2}, "Sn 5p": {"electrons_per_atom": 4.2, "centre_eV": -2.77, "lower_mark_eV": -5.3, "upper_mark_eV": -0.7}}, "states_at_the_fermi_level_per_eV_per_atom": 0.32, "mean_states_per_eV_per_atom_in_ranges_from_the_fermi_level": {"−1.5 to 0 eV": 0.33, "−0.3 to 0 eV": 0.33, "0 to 0.3 eV": 0.35, "0 to 1.5 eV": 0.36}, "shares_at_the_fermi_level_percent": {"Sn 5p": 15, "Au 5d": 2, "Sn 5s": 1, "the rest": 82}, "states_at_the_fermi_level_per_eV_per_atom_of_its_element": {"Au 5d": 0.057, "Sn 5s": 0.023, "Sn 5p": 0.39}}, "structure": {"cell": {"a": 4.333, "c": 8.724}, "sites": [["Mg", "1a", 0, 0, 0], ["Mg", "1b", 0, 0, 0.5], ["Mg", "4i", 0, 0.5, 0.2354], ["Au", "1c", 0.5, 0.5, 0], ["Sn", "1d", 0.5, 0.5, 0.5]], "relaxed_in": "r²SCAN", "starting_structure": "a calculated one from the Alexandria database"}, "ground_state": {"method": "r²SCAN", "program": "our DFT code", "energy_above_hull_meV_per_atom": 82, "magnetic_order": "none"}, "notes_on_the_results": {"notes": ["Within 1.5 eV of the Fermi level the density of states, per eV and atom and averaged over about 0.1 eV, is highest (0.39) at +0.80 eV. Within 1.5 eV of the Fermi level it is lowest (0.28) at −0.75 eV.", "The rest of the states lies in shells that aren't named, such as most elements' outer s, or in no orbital, as between the atoms. At the Fermi level it is so large that the named shells are a poor description. Most metals' empty p shells aren't projected on, so their neighbours' counts and shares take in part of that weight."]}, "run_times": {"this_property": ["Our DFT code, r²SCAN single point with density of states (8 atoms, 256 k-points, 1,800-point k-mesh for the density of states): 11 s on 16 vCPUs (AMD EPYC)."]}}